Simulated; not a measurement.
{"formula": "Ca2Ag3AlSn4", "space_group": "P-4m2", "property": "optical response and colour of a metal", "method": {"name": "r²SCAN", "program": "dft", "known_error": "In our tests on 21 metals, its reflectance near 633 nm missed the measured one by 4 percentage points in the median, but by 19 to 28 in copper, TiN and AuAl₂, and in an earlier test by 38 in VN."}, "notes": ["The spectrum is that of independent particles, without local fields or spin–orbit coupling. The free electrons' damping isn't calculated, but taken as 0.1 eV. The transitions between bands are smeared by 0.1 eV, and their lifetimes, which would smooth peaks and dips, are left out.", "A reflectance is a flat surface's at normal incidence, and the colour is that of its mirror reflection in daylight. They and ε are means over polarisations. The film is free-standing and has that mean ε, and the sunlight is AM1.5G. The sphere is far smaller than the wavelength, and a value for a range is a mean over photon energy. The dip is the lowest clear local minimum from 390 to 750 nm, and its place is only rough.", "r²SCAN puts the filled d bands of Ag too high, so any transitions from them begin too low, in a true metal by some tenths of an eV.", "The lowest plasmon is taken as the first energy at which ε₁ rises through zero with an ε₂ under 2, or under 5 if that zero is sharp. The strongest peak of energy loss can lie far higher. Over 8 eV ε₁ often grazes zero, so the plasmon can be many eV wide, and another zero could have counted. Its energy hasn't been tested against measurement."], "values": {"unscreened_plasma_energy_of_free_electrons_eV": 4.66, "least_unscreened_plasma_energy_over_polarisations_eV": 1.33, "polarisation_of_plasmon_and_onset": "across c", "lowest_plasmon_eV": 12.24, "interband_onset_eV": null, "reflectance_percent": {"450 nm": 58, "550 nm": 51, "633 nm": 47, "650 nm": 48}, "permittivity_at_633_nm": {"ε1": 5.4, "ε2": 18}, "dip_in_reflectance": {"wavelength_nm": 620, "reflectance_percent": 47}, "interband_ε2": {"0.5 eV": 23, "0.75 eV": 16, "1 eV": 16, "1.25 eV": 12, "1.5 eV": 19, "2 eV": 18, "3 eV": 17, "5 eV": 4.5}, "colour_CIELAB": {"L*": 76, "a*": -1, "b*": -7, "C*": 7}, "sunlight_absorbed_by_an_opaque_piece_percent": 43, "daylight_through_a_10_nm_film_percent": 21, "width_of_hyperbolic_range_eV": 0.76, "absorption_of_a_small_sphere_in_water_um2_per_um3": {"400 to 700 nm": 12, "700 to 1350 nm": 6.4}, "mean_interband_ε2_from_800_to_2500_nm": 16}, "structure": {"cell": {"a": 4.43, "c": 12.303}, "sites": [["Ca", "2g", 0, 0.5, 0.2495], ["Ag", "1a", 0, 0, 0], ["Ag", "2g", 0, 0.5, 0.6458], ["Al", "1b", 0.5, 0.5, 0], ["Sn", "1c", 0.5, 0.5, 0.5], ["Sn", "1d", 0, 0, 0.5], ["Sn", "2g", 0, 0.5, 0.8621]], "relaxed_in": "r²SCAN", "starting_structure": "a calculated one from the Alexandria database"}, "ground_state": {"method": "r²SCAN", "program": "dft", "energy_above_hull_meV_per_atom": 43, "magnetic_order": "none"}, "notes_on_the_results": {"notes": ["The free electrons' plasma energy is 4.66 eV (5.6 across c and 1.3 along c). The plasmon is given for light polarised across c, where the crystal conducts best. That polarisation's ε₁ first rises through zero at 1.79 eV, but with an ε₂ of 14 that is too damped to count as a plasmon. The lowest zero that is sharp, or has little loss, is the plasmon at 12.24 eV.", "Up to 8 eV, the mean ε₂ of the transitions between bands has a local peak of 23 at 2.6 eV. For light polarised across c, the ε₂ of the transitions between bands is already over 1 at 0.3 eV, the lowest energy that is looked at, so no onset is given. A clear window, in which it stays under 1 just above the plasmon, is looked for only where the plasmon lies under 5 eV.", "At 633 nm, by axis, ε is 2.9 + 13i across c and 10 + 29i along c. Depending on the polarisation, it reflects 44% across c and 55% along c, a contrast of 12 points by the unrounded values.", "The absorption of a small sphere of it in water has no strong, clear peak between 0.5 and 5 eV, but rises to 113 μm² per μm³ by 5 eV. The sphere's plasmon needs ε₁ near −3.5 and a small ε₂.", "From 0.33 eV to 1.09 eV the crystal is hyperbolic: ε₁ is negative for one polarisation and positive for another, and in both larger in size than ε₂. The loss matters least at 0.73 eV, where ε is −50 + 26i across c and 25 + 13i along c. Its lower end is set by the positive ε₁, and just beyond it ε is 18 + 19i along c. Its upper end is set by the negative ε₁, and just beyond it ε is −17 + 17i across c."]}, "run_times": {"this_property": ["r²SCAN single point with independent-particle optics (10 atoms, 256 k-points, 128-point k-mesh for the optics, 147 bands, k·p interpolation between the k-points): 1.9 min on 4 vCPUs (AMD EPYC)."]}}